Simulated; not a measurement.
{"formula": "Li2PaTiS4", "space_group": "P2/m", "property": "magnetic ground state among collinear orders", "method": {"name": "r²SCAN", "program": "dft", "known_error": "On compounds of Ce, Yb and the actinides in our tests, it told rightly whether a magnet has a net moment or is an antiferromagnet in 29 of 41, and gave moments to 30 of 43 that have no magnetic order. Its competing phases and elements may have used any of our builds. Put on one zero, their energies agreed within 0.13 meV per atom in nine of ten, but about one magnetic run in fifty ended in another state."}, "notes": ["The moments are spins alone, and a site's is that within a sphere whose radius is about 0.4 of its atom's shortest bond.", "The values with spin–orbit coupling rest on a further run, with no atom moved and the spins started along c. All the others leave it out.", "Few compounds of Pa have been made, so a missing competing phase is likelier than usual.", "A partly filled 5f shell has several states in r²SCAN, and a calculation can end in one that is up to 0.1 eV per atom above the lowest, with another gap and another ranking of the magnetic orders.", "The moments on protactinium are the spins alone, without the orbital moment, which opposes the spin and is usually as large or larger. The real moments on protactinium, and their order, may be quite different, or they may vanish.", "r²SCAN puts the filled 5f levels of protactinium too high and the empty ones too low, which can close a gap.", "r²SCAN can give a metal moments that are too large, or that the real one lacks, and can choose the wrong order."], "caution": "Some of these results are doubtful; see the notes after them.", "structure": {"cell": {"a": 6.378, "b": 3.742, "c": 6.622, "beta": 108.54}, "sites": [["Li", "1a", 0, 0, 0], ["Li", "1e", 0.5, 0.5, 0], ["Pa", "1f", 0, 0.5, 0.5], ["Ti", "1g", 0.5, 0, 0.5], ["S", "2m", 0.2648, 0, 0.7565], ["S", "2n", 0.269, 0.5, 0.2595]], "relaxed_in": "r²SCAN", "starting_structure": "a calculated one from the Alexandria database"}, "values": {"magnetic_order": "antiferromagnetic", "kind_of_order_is_decided_in_this_method": true, "net_moment_μB_per_formula_unit": 0.0, "site_moments_μB": {"Pa": [0.88, -0.88], "Ti": [1.23, -1.23]}, "with_spin_orbit": {"sizes_of_spin_moments_μB": {"Pa": 0.83, "Ti": 1.24}}, "without_it_on_the_same_k_points": {"sizes_of_spin_moments_μB": {"Pa": 0.88, "Ti": 1.23}}, "list_of_orders": [{"order": "the ground state's order (spins opposed in none of the Pa–Ti pairs at 3.70 Å, none of the Pa–Pa pairs at 3.74 Å and all at 6.62 Å)", "energy_meV_per_magnetic_atom": -7.1}, {"order": "parallel spins", "energy_meV_per_magnetic_atom": 0}, {"order": "spins opposed in half of the Pa–Ti pairs at 3.70 Å, none of the Pa–Pa pairs at 3.74 Å and none at 6.62 Å (0.7 μB on Pa)", "energy_meV_per_magnetic_atom": 27}, {"order": "spins opposed in all of the Pa–Ti pairs at 3.70 Å, none of the Pa–Pa pairs at 3.74 Å and all at 6.62 Å (0.4 μB on Pa)", "energy_meV_per_magnetic_atom": 52}]}, "ground_state": {"method": "r²SCAN", "program": "dft", "energy_above_hull_meV_per_atom": 14}, "notes_on_the_results": {"notes": ["By their coarse meshes of k-points, the list's energies can be several meV off.", "Spins are parallel out to 6.46 Å, and opposed in all of the Pa–Pa pairs at 6.62 Å and in all of the Ti–Ti pairs at 6.62 Å. The spins form alternating (001) layers, 6.3 Å apart.", "This is the lowest state found from 11 collinear starts. The list's distances and energies, per Pa or Ti atom, are from rougher runs with fewer k-points, on the structure relaxed from parallel spins. With the full k-points, and relaxed only where that promised a gain, this state lies 7.2 meV per Pa or Ti atom below parallel spins. Relaxing this order promised next to no gain, so its structure is the one to which the parallel start relaxed. The list leaves out further states, from +27 up.", "The ground state's bands, in r²SCAN, touch or overlap only slightly, and that functional can close a real gap."]}}